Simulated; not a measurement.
{"formula": "La3Rh9Sn3Si2", "space_group": "P-62m", "property": "Mössbauer parameters", "of": {"nucleus": "119Sn"}, "method": {"name": "r²SCAN", "program": "dft", "known_error": "In our tests its isomer shifts missed 27 measured ones by 0.12 mm/s on average, and its splittings were typically a quarter off, and too large for tin(II)."}, "notes": ["The parameters are for atoms at rest. Velocities are for the γ ray of 23.87 keV. The splitting has the sign of eQVzz, for the excited level's tabulated quadrupole moment Q of −132 mb (Stone, IAEA, INDC(NDS)-0833, 2021).", "The isomer shift is against CaSnO₃ or SnO₂, from the density at the nucleus by a straight line that is fitted to the measured shifts of 27 sites. How well it ranks similar crystals hasn't been tested.", "Spin–orbit coupling is left out, which can move the gradients at and beside Sn. In our tests it moved some heavy elements' by next to nothing, and Bi's in Bi₂Se₃ by over half."], "values": {"sites": {"Sn": {"isomer_shift_mm_per_s": 1.51, "quadrupole_splitting_mm_per_s": -0.54, "Vzz_1e21_V_per_m2": 6.52, "asymmetry": 0.15, "Vzz_axis": "along c"}}}, "structure": {"cell": {"a": 9.983, "c": 3.514}, "sites": [["La", "3f", 0.3954, 0, 0], ["Rh", "3g", 0.1581, 0, 0.5], ["Rh", "6k", 0.1868, 0.7022, 0.5], ["Sn", "3f", 0.7576, 0, 0], ["Si", "2c", "1/3", "2/3", 0]], "relaxed_in": "r²SCAN", "starting_structure": "a guess, made by putting other elements into another crystal's structure, and relaxing or resizing it with learned potentials"}, "ground_state": {"method": "r²SCAN", "program": "dft", "energy_above_hull_meV_per_atom": 20, "magnetic_order": "none"}, "notes_on_the_results": {"notes": ["By Löwdin's projections, Sn's valence shell holds 1.31 s and 2.75 p electrons, of which the p orbital along the axis of Vzz holds 0.86 electrons, and the two across it 0.95 each on average. These counts move charge from anions to cations, so they compare only between sites with like neighbours, and to about 0.03 electron. In our tests an imbalance of under 0.2 electron followed the gradient poorly. In a few test crystals an s electron was worth about +3.6 mm/s of shift, and a p electron −0.4."]}, "run_times": {"this_property": ["r²SCAN single point with electric field gradients (17 atoms, 882 k-points): 29 s on 16 vCPUs (AMD EPYC).", "r²SCAN single point with electric field gradients (17 atoms, 350 k-points): 54 s on 4 vCPUs (AMD EPYC).", "r²SCAN single point (17 atoms, 350 k-points): 68 s on 4 vCPUs (AMD EPYC).", "Together these used 16 vCPU-minutes."]}}